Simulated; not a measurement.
{"formula": "CsAgBe2F6", "space_group": "C2/c", "property": "band gap", "method": {"name": "HSE06, without phonons or spin–orbit coupling, but for the values that name the coupling", "program": "dft"}, "notes": ["Coordinates of k are in the reciprocal axes of the conventional cell."], "structure": {"cell": {"a": 10.449, "b": 10.949, "c": 5.157, "beta": 97.1}, "sites": [["Cs", "4e", 0, 0.189, 0.25], ["Ag", "4e", 0, 0.6102, 0.25], ["Be", "8f", 0.2255, 0.0765, 0.8041], ["F", "8f", 0.1275, 0.4235, 0.1592], ["F", "8f", 0.1578, 0.1983, 0.7755], ["F", "8f", 0.1788, 0.0031, 0.0456]], "relaxed_in": "r²SCAN", "starting_structure": "a calculated one from the Alexandria database"}, "values": {"band_gap_eV": 5.39, "gap_type": "indirect", "valence_top_at": "zone-boundary point k = (0, 1, 0)", "conduction_bottom_at": "Γ", "least_direct_gap_eV": 5.43, "least_direct_gap_at": "Γ", "band_gap_with_spin_orbit_eV": 5.32}, "ground_state": {"method": "r²SCAN", "program": "dft", "energy_above_hull_meV_per_atom": 32, "band_gap_eV": 3.83, "magnetic_order": "none"}, "notes_on_the_results": {"notes": ["The gap with spin–orbit coupling is HSE06's, less the 0.07 eV that the coupling takes from the gap in r²SCAN on this structure."], "on_the_method": {"known_error": "In our tests on ten ionic halides to which it gave 4 to 6 eV, HSE06 was 1.1 to 2.6 eV narrower than the measured band gap."}}, "run_times": {"this_property": ["HSE06 single point with band energies (20 atoms, 24 k-points, bands at 3 k-points): 30 s on 16 vCPUs (Intel Xeon).", "r²SCAN+SOC single point with band energies (20 atoms, 30 k-points, with a search for the band edges over many further k-points): 15 s on 16 vCPUs (Intel Xeon).", "Together these used 12 vCPU-minutes.", "Of these, the runs added for a study of the band edges with spin–orbit coupling (methods run: r²SCAN+SOC) used 4.0 vCPU-minutes.", "A calculation may also rest on runs that weren't added for it."]}}